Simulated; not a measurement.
{"formula": "LaIrH6", "space_group": "R-3m", "property": "spin–orbit splittings at the band edges", "method": {"name": "r²SCAN with spin–orbit coupling", "program": "dft", "known_error": "In our tests on 11 semiconductors with no atom heavier than tellurium, r²SCAN's split-off energies were typically 5% under the measured ones (in Carrier and Wei, arXiv:cond-mat/0403409), while its gaps are usually too narrow, and its spin splittings have had only one test against measurement (Sakano et al., arXiv:1205.3005)."}, "notes": ["The bands, and so the gap, were made self-consistent with spin–orbit coupling, with no atom moved.", "The crystal has an inversion, which with time reversal keeps every level twofold, so no band's spins are split.", "Coordinates of k are in the reciprocal axes of the conventional cell.", "The remaining notes are on the crystal's structure and ground state.", "The gap in r²SCAN is typically 20 to 30% too narrow, by our tests.", "With spin–orbit coupling a gap in r²SCAN is usually too narrow, so it needn't be nearer the real one than the gap without."], "caution": "The crystal's structure or ground state is in some doubt; see the notes after the results.", "structure": {"cell": {"a": 6.554, "c": 6.257}, "sites": [["La", "3a", 0, 0, 0], ["Ir", "3b", 0, 0, 0.5], ["H", "18h", 0.1171, 0.8829, 0.6599]], "relaxed_in": "r²SCAN", "starting_structure": "a calculated one, made by putting other elements into a structure from the Materials Project or the Crystallography Open Database and relaxing it with the learned potential PET-OMat"}, "values": {"r²SCAN_gap_without_the_coupling_eV": 2.62, "r²SCAN_gap_with_the_coupling_eV": 2.28, "valence_top_at": "near k = (0.01, 0.99, 0.19)", "conduction_bottom_at": "Γ", "valence_spin_splitting_meV": 0, "valence_spin_splitting_coefficient_α_eV_Å": 0, "conduction_spin_splitting_meV": 0, "conduction_spin_splitting_coefficient_α_eV_Å": 0}, "ground_state": {"method": "r²SCAN", "program": "dft", "energy_above_hull_meV_per_atom": 102, "magnetic_order": "none"}, "notes_on_the_results": {"notes": ["Without the coupling, neither edge is a threefold level that lies clear of the other bands, so no split-off energy is given.", "The remaining notes are on the crystal's structure and ground state.", "The crystal lies 102 meV per atom above another structure of this formula, one from Alexandria in space group R-3m too but with its atoms arranged differently."]}, "run_times": {"this_property": ["r²SCAN+SOC single point with band energies (8 atoms, 128 k-points, with a search for the band edges over many further k-points): 7 s on 16 vCPUs (Intel Xeon)."]}}